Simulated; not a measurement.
{"material": "amorphous SiO₂/largely crystalline HfO₂ with an oxide layer of 75% Gd and 25% In", "family": "dipole layers between amorphous silica and largely crystalline hafnia", "design": {"dopant": "Gd", "codopant": "In", "share": 25}, "added_cations_1e14_per_cm2": {"Gd": 5.44, "In": 1.81}, "method": "Learned potentials made this structure. NEP89 quenched the two films, and PET-MAD relaxed them, and then, with every mass set to 25 u, melted the middle of the stack at 5000 K, held it at 3200 K for 4.5 ps, cooled it to 1400 K in 9 ps and then to 100 K, and relaxed it. r²SCAN in VASP at 420 eV (PAW, Γ point, dipole correction) then relaxed it for up to 12 steps, towards 0.12 eV/Å. Atoms tagged 0 stayed where the potentials put them, and those tagged 2 moved as one body. A threshold shift is the vacuum step of a blank, which is the same stack with a layer of HfO₂, less this stack's. The learned potential is poor for open 4f shells, so it melted Y in place of Gd, and only the DFT relaxation tells the two apart. There Gd is trivalent, with its 4f electrons held in the core, so their levels are left out of the gap. Our DFT code has no PAW file of Eu, Gd or Yb with 4f in the core, so VASP calculated these cells. The undoped ones are our DFT code's.", "check_against_measurements": "This method missed its check: for six elements, differences between mean shifts were 0.32 V off, where 0.25 was allowed and predicting no change gives 0.44. That supports a large change's direction, and not its size. The other quantities are unchecked. Measured with Gd alone, in other stacks: about −0.35 V from a cap of unknown dose, though +0.11 V without the gate's silicon overlayer (Caraveo-Frescas et al., Applied Physics Letters, 2012). No measured shift was compared for In.", "limits": "There is no silicon channel, gate metal or fixed charge, and the layer was put at the interface by hand. The potentials have no explicit long-range electrostatics. PET-MAD's energies favour large dipoles more than r²SCAN's do, so it probably exaggerates differences between layers. The slab's free faces can set its gap. The melt's height is fixed by an assumed volume for each oxide, which the added thickness mostly repeats.", "note": "This is one small glass. Its step scatters from glass to glass by 0.6 to 1.2 V, depending on the layer, so only the mean of many is a prediction. A state's shares are of its weight inside VASP's PAW spheres, and another division would give other shares.", "zero_of_the_shifts": "The blank only adds HfO₂ to HfO₂, which should shift nothing, yet its vacuum step lies 0.26 ± 0.05 V from that of the stack with no layer, for an unknown cause. So the zero of these shifts is unsure by about that much, and those from the blank were mostly more negative than the measured ones.", "threshold_shift_of_all_cells_V": {"mean": -0.324, "standard_error": 0.075, "cells": 127, "mean_from_the_stack_with_no_layer": -0.064}, "r2SCAN": {"vacuum_step_hafnia_less_silica_eV": -1.77, "slab_gap_eV": 3.94, "highest_filled_state_shares": {"Si": 0.0, "O": 0.93, "Hf": 0.03, "Gd": 0.03, "In": 0.0}, "lowest_empty_state_shares": {"Si": 0.01, "O": 0.3, "Hf": 0.29, "Gd": 0.14, "In": 0.25}, "threshold_shift_V": -0.009, "largest_force_left_eV_per_angstrom": 0.224, "dopants": {"Gd": {"effective_coordination_number": 5.2, "oxygen_bond_angstrom": 2.289, "share_of_its_oxygens_on_Si": 0.5, "share_of_its_oxygens_on_Hf": 0.36}, "In": {"effective_coordination_number": 5.15, "oxygen_bond_angstrom": 2.179, "share_of_its_oxygens_on_Si": 0.27, "share_of_its_oxygens_on_Hf": 0.45}}, "Si_O_Si_bridges": 42, "oxygens_on_one_Si": 12, "O_O_bonds": 0}, "structure_from_the_learned_potentials": {"cell_angstrom": [10.5, 10.5, 29.0], "elements": "Si O O Si O O O O O O O O O O Si O O O O Si O Si O Si O O O Si O O Si O Si Si O O O O O Si O O Si Si Si Si Si O O O O O O Si Si O O O Si Si Si Si O O O O O O Si Si O O O O O Hf O O Hf Hf O O O Hf Hf O Hf O Hf O O Hf O O O O O O O O O O Hf Hf O Hf O Hf Hf Hf O O Hf O O O O O O O O Hf O O O O O O Hf O O Hf O Hf Hf O Hf O Hf Hf Hf O O O Gd O Gd O O O O O O O Gd In O Gd In O O Gd Gd O", "tags": "01100000110010110111111101010010011001101110101111100110110000110000011012222112121222122211122222122121112111112111221112112121122211112221212211111111111111111111", "positions_angstrom": [[5.218, 5.362, 8.022], [3.077, 6.35, 10.122], [8.916, 6.65, 10.021], [4.324, 3.213, 6.133], [1.137, 1.319, 5.948], [6.629, 0.207, 6.151], [0.399, 10.289, 8.103], [4.559, 6.758, 7.463], [3.287, 3.61, 9.875], [9.68, 8.183, 12.261], [2.836, 3.386, 5.491], [2.194, 7.564, 6.678], [1.029, 8.252, 9.911], [7.838, 1.337, 8.268], [2.241, 2.523, 9.325], [0.799, 5.735, 9.218], [4.456, 1.588, 6.261], [9.069, 9.172, 9.843], [5.149, 5.008, 14.324], [9.575, 10.128, 16.35], [5.297, 5.306, 9.625], [3.901, 10.252, 9.286], [2.898, 1.03, 9.266], [6.26, 1.837, 11.774], [0.028, 6.51, 5.53], [2.002, 4.208, 18.011], [10.154, 7.907, 7.684], [1.503, 6.705, 10.286], [5.563, 3.87, 5.257], [4.366, 4.037, 7.555], [10.079, 2.997, 10.965], [4.326, 9.26, 6.31], [7.028, 4.199, 5.958], [9.701, 5.482, 9.178], [1.129, 6.29, 11.797], [3.38, 8.829, 8.675], [7.637, 2.713, 6.167], [4.109, 9.872, 10.847], [6.956, 0.514, 11.019], [1.472, 2.885, 6.227], [4.037, 4.688, 12.012], [7.175, 8.042, 11.528], [6.144, 8.06, 12.77], [0.607, 7.782, 6.36], [3.909, 4.983, 10.42], [0.201, 0.11, 6.481], [8.725, 7.994, 10.988], [6.833, 3.272, 15.972], [10.489, 3.587, 15.513], [6.807, 2.498, 13.172], [5.446, 9.562, 13.051], [1.792, 2.91, 7.819], [9.182, 0.542, 6.17], [4.208, 5.776, 13.223], [7.701, 1.524, 9.894], [9.522, 5.233, 7.58], [6.655, 2.742, 10.435], [9.153, 1.715, 10.588], [10.381, 8.952, 8.916], [7.81, 1.194, 6.666], [5.103, 0.162, 6.703], [3.623, 8.076, 7.249], [9.416, 4.14, 10.023], [10.137, 3.39, 12.562], [5.194, 0.178, 8.31], [0.514, 9.245, 5.646], [6.644, 5.122, 7.254], [0.252, 3.848, 5.754], [9.777, 5.136, 5.992], [4.168, 10.4, 12.38], [2.845, 10.226, 13.298], [8.309, 4.967, 5.271], [2.1, 9.304, 18.172], [5.528, 8.476, 21.919], [5.529, 5.757, 21.734], [2.031, 7.012, 23.316], [2.03, 5.758, 21.734], [7.324, 9.981, 20.064], [9.165, 5.741, 19.522], [5.526, 1.756, 23.308], [2.919, 2.968, 14.616], [3.776, 0.463, 23.672], [3.935, 9.795, 19.976], [7.277, 9.594, 22.205], [0.278, 4.349, 22.222], [2.025, 3.232, 21.926], [4.075, 8.538, 18.239], [7.274, 2.904, 23.742], [9.025, 1.756, 23.31], [9.028, 3.235, 21.929], [7.227, 4.811, 19.96], [3.714, 3.141, 18.396], [8.175, 10.393, 15.631], [7.277, 8.158, 23.738], [2.021, 0.508, 21.721], [9.032, 5.763, 21.74], [9.024, 0.509, 21.721], [2.03, 8.478, 21.918], [8.38, 5.144, 17.701], [0.275, 2.903, 23.743], [5.526, 0.506, 21.72], [2.526, 1.615, 17.563], [3.778, 4.346, 22.214], [2.096, 0.506, 19.499], [4.747, 0.878, 15.277], [5.335, 5.763, 19.619], [3.779, 8.16, 23.737], [1.826, 5.623, 19.522], [7.204, 3.377, 18.0], [9.438, 6.494, 16.19], [5.888, 7.573, 19.071], [3.47, 6.809, 19.03], [5.528, 7.01, 23.317], [0.185, 6.348, 17.86], [5.331, 4.762, 17.881], [3.699, 1.814, 19.885], [7.274, 0.462, 23.677], [3.781, 5.715, 23.689], [5.468, 2.189, 18.061], [0.167, 4.517, 20.09], [0.287, 9.882, 20.071], [3.779, 9.595, 22.201], [7.307, 2.003, 19.74], [4.923, 7.038, 12.489], [7.279, 5.715, 23.695], [7.696, 7.68, 16.719], [9.029, 8.481, 21.927], [5.726, 9.984, 17.951], [9.108, 1.006, 19.59], [5.528, 3.231, 21.923], [0.286, 5.716, 23.698], [2.024, 1.756, 23.309], [0.673, 7.171, 20.062], [5.607, 0.802, 19.599], [7.368, 8.738, 18.406], [8.806, 7.694, 19.288], [0.28, 9.597, 22.203], [0.273, 0.462, 23.678], [9.031, 7.013, 23.323], [0.237, 8.404, 18.599], [7.277, 4.349, 22.22], [0.5, 1.769, 19.34], [3.776, 2.904, 23.738], [0.283, 8.159, 23.736], [0.984, 7.754, 13.288], [10.205, 8.573, 16.369], [1.301, 4.441, 13.919], [1.055, 2.578, 10.426], [2.8, 6.178, 13.874], [4.76, 8.038, 16.436], [4.716, 1.464, 12.238], [6.663, 7.782, 14.264], [0.3, 0.658, 16.074], [8.962, 2.368, 17.931], [6.09, 9.659, 15.432], [5.14, 2.834, 14.607], [8.157, 5.475, 15.01], [8.518, 3.442, 14.483], [0.495, 2.732, 17.359], [0.245, 6.328, 14.684], [9.167, 10.074, 18.035], [2.564, 0.968, 15.281], [6.23, 6.165, 15.886], [3.715, 4.498, 20.065]]}, "structure_after_r2SCAN": {"cell_angstrom": [10.5, 10.5, 29.0], "elements": "Si O O Si O O O O O O O O O O Si O O O O Si O Si O Si O O O Si O O Si O Si Si O O O O O Si O O Si Si Si Si Si O O O O O O Si Si O O O Si Si Si Si O O O O O O Si Si O O O O O Hf O O Hf Hf O O O Hf Hf O Hf O Hf O O Hf O O O O O O O O O O Hf Hf O Hf O Hf Hf Hf O O Hf O O O O O O O O Hf O O O O O O Hf O O Hf O Hf Hf O Hf O Hf Hf Hf O O O Gd O Gd O O O O O O O Gd In O Gd In O O Gd Gd O", "tags": "01100000110010110111111101010010011001101110101111100110110000110000011012222112121222122211122222122121112111112111221112112121122211112221212211111111111111111111", "positions_angstrom": [[5.218, 5.362, 8.022], [3.088, 6.352, 9.986], [8.977, 6.66, 10.025], [4.324, 3.213, 6.133], [1.137, 1.319, 5.948], [6.629, 0.207, 6.151], [0.399, 10.289, 8.103], [4.559, 6.758, 7.463], [3.287, 3.588, 9.884], [9.739, 8.278, 12.198], [2.836, 3.386, 5.491], [2.194, 7.564, 6.678], [1.042, 8.26, 9.89], [7.838, 1.337, 8.268], [2.253, 2.505, 9.302], [0.8, 5.704, 9.232], [4.456, 1.588, 6.261], [9.073, 9.213, 9.798], [5.302, 5.156, 14.114], [9.804, 10.335, 15.958], [5.306, 5.281, 9.627], [3.902, 10.25, 9.252], [2.9, 1.02, 9.248], [6.229, 1.862, 11.671], [0.028, 6.51, 5.53], [2.301, 4.416, 17.63], [10.154, 7.907, 7.684], [1.533, 6.717, 10.231], [5.563, 3.87, 5.257], [4.366, 4.037, 7.555], [10.082, 2.991, 10.87], [4.326, 9.26, 6.31], [7.028, 4.199, 5.958], [9.701, 5.48, 9.161], [1.242, 6.368, 11.774], [3.38, 8.829, 8.675], [7.637, 2.713, 6.167], [4.114, 9.826, 10.786], [6.938, 0.521, 10.97], [1.472, 2.885, 6.227], [3.906, 4.783, 11.983], [7.216, 8.134, 11.318], [6.199, 8.123, 12.543], [0.607, 7.782, 6.36], [3.886, 4.99, 10.37], [0.201, 0.11, 6.481], [8.784, 8.037, 10.938], [7.006, 3.514, 15.726], [10.686, 3.839, 15.248], [6.832, 2.539, 13.023], [5.489, 9.601, 12.898], [1.792, 2.91, 7.819], [9.182, 0.542, 6.17], [4.306, 5.932, 13.09], [7.701, 1.523, 9.865], [9.522, 5.233, 7.58], [6.634, 2.745, 10.326], [9.138, 1.704, 10.594], [10.381, 8.952, 8.916], [7.81, 1.194, 6.666], [5.103, 0.162, 6.703], [3.623, 8.076, 7.249], [9.381, 4.103, 9.926], [10.197, 3.48, 12.418], [5.194, 0.178, 8.31], [0.514, 9.245, 5.646], [6.644, 5.122, 7.254], [0.252, 3.848, 5.754], [9.777, 5.136, 5.992], [4.193, 10.416, 12.274], [2.862, 10.188, 13.168], [8.309, 4.967, 5.271], [2.372, 9.495, 17.76], [5.808, 8.665, 21.484], [5.81, 5.946, 21.3], [2.312, 7.2, 22.882], [2.311, 5.947, 21.3], [7.601, 10.165, 19.667], [9.444, 5.953, 19.124], [5.806, 1.945, 22.873], [3.098, 3.158, 14.45], [4.056, 0.652, 23.238], [4.196, 9.987, 19.578], [7.557, 9.783, 21.77], [0.559, 4.538, 21.788], [2.306, 3.42, 21.491], [4.334, 8.715, 17.867], [7.555, 3.092, 23.308], [9.305, 1.945, 22.876], [9.308, 3.423, 21.495], [7.496, 4.983, 19.574], [3.982, 3.328, 18.047], [8.436, 10.617, 15.193], [7.557, 8.347, 23.304], [2.302, 0.697, 21.287], [9.312, 5.951, 21.306], [9.305, 0.698, 21.287], [2.31, 8.667, 21.484], [8.593, 5.355, 17.342], [0.556, 3.092, 23.309], [5.806, 0.694, 21.286], [2.76, 1.797, 17.277], [4.058, 4.535, 21.78], [2.355, 0.702, 19.093], [4.912, 0.988, 15.019], [5.58, 5.961, 19.234], [4.06, 8.349, 23.303], [2.099, 5.834, 19.106], [7.446, 3.569, 17.713], [9.626, 6.661, 15.841], [6.165, 7.735, 18.661], [3.756, 6.992, 18.673], [5.809, 7.199, 22.883], [0.415, 6.53, 17.487], [5.566, 4.917, 17.557], [3.966, 1.992, 19.518], [7.555, 0.65, 23.243], [4.061, 5.904, 23.255], [5.718, 2.367, 17.712], [0.449, 4.726, 19.669], [0.549, 10.062, 19.638], [4.059, 9.783, 21.766], [7.553, 2.167, 19.37], [5.017, 7.085, 12.205], [7.559, 5.904, 23.26], [7.954, 7.93, 16.344], [9.309, 8.67, 21.492], [5.994, 10.149, 17.575], [9.356, 1.181, 19.187], [5.809, 3.419, 21.489], [0.566, 5.904, 23.263], [2.305, 1.945, 22.875], [0.968, 7.386, 19.63], [5.856, 0.974, 19.197], [7.633, 8.915, 18.043], [9.089, 7.888, 18.886], [0.56, 9.785, 21.768], [0.554, 0.65, 23.244], [9.311, 7.202, 22.888], [0.505, 8.604, 18.17], [7.558, 4.537, 21.785], [0.741, 1.953, 18.984], [4.056, 3.093, 23.304], [0.563, 8.348, 23.302], [1.17, 8.05, 13.155], [10.471, 8.792, 15.954], [1.498, 4.675, 13.606], [1.045, 2.531, 10.364], [2.982, 6.462, 13.801], [4.966, 8.188, 16.106], [4.678, 1.488, 12.093], [6.796, 7.835, 13.991], [0.504, 0.898, 15.748], [9.202, 2.577, 17.584], [6.337, 9.805, 15.106], [5.282, 2.996, 14.47], [8.391, 5.627, 14.683], [8.714, 3.534, 14.239], [0.739, 2.994, 17.046], [0.467, 6.514, 14.443], [9.386, 10.262, 17.629], [2.717, 1.114, 15.036], [6.462, 6.265, 15.643], [3.98, 4.681, 19.674]]}, "run_times": ["melt and quench of 2 cells with the learned potential PET-MAD, 64 runs (164 atoms): 2,525 to 8,018 s each on 4 vCPUs (AMD EPYC, Intel Xeon).", "r²SCAN relaxation in VASP, 128 runs (164 atoms): 1,011 to 12,956 s each on 16 vCPUs (AMD EPYC, Intel Xeon).", "HSE06 single point in VASP, 4 runs (164 atoms): 1,352 to 2,880 s each on 16 vCPUs (AMD EPYC)."]}